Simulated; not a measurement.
{"formula": "Nb2V2GeSi", "space_group": "P4mm", "property": "Bader charges", "method": {"name": "r²SCAN, with Bader's analysis of the density", "program": "our DFT code", "known_error": "In our tests on over 100 crystals, our DFT code's and VASP's mean charges of an element differed by 0.01 e in the median, and by about 0.3 e at most, in perchlorates, where our DFT code's match a calculation with all the electrons."}, "notes": ["A Bader charge is not an oxidation state: in a salt it's usually smaller, and in an alloy it also counts how the atoms share the space.", "Our own script averages the atoms' charges, and gives any maximum of the density on a bond between two like atoms of a non-metal or metalloid to those atoms.", "Electrons between the atoms, as in an electride, count as an atom's unless the density has a maximum there."], "caution": "The crystal's structure or ground state is in some doubt; see the notes after the results.", "structure": {"cell": {"a": 3.566, "c": 7.074}, "sites": [["Nb", "1a", 0, 0, 0], ["Nb", "1b", 0.5, 0.5, 0.2766], ["V", "2c", 0.5, 0, 0.6476], ["Ge", "1a", 0, 0, 0.385], ["Si", "1b", 0.5, 0.5, 0.8996]], "relaxed_in": "r²SCAN", "starting_structure": "a calculated one from the Open Quantum Materials Database"}, "values": {"mean_charges_e": {"Nb": 0.88, "V": 0.59, "Ge": -1.47, "Si": -1.47}, "mean_basin_volumes_Å3": {"Nb": 15.4, "V": 11.2, "Ge": 18.8, "Si": 17.9}}, "ground_state": {"method": "r²SCAN", "program": "our DFT code", "energy_above_hull_meV_per_atom": 26, "magnetic_order": "antiferromagnetic", "kind_of_order_is_decided_in_this_method": false}, "notes_on_the_results": {"notes": ["The remaining notes are on the crystal's structure and ground state.", "The magnetic order is undecided, since the lowest states are too close to rank with confidence. Only some starts reach its moments, and DFT often gives such a metal moments that the real one lacks, so this one's may not be real."]}, "run_times": {"this_property": ["Our DFT code, r²SCAN single point with Bader charges (6 atoms, 968 k-points, spin-polarised): 2.6 min on 4 vCPUs (AMD EPYC)."]}}